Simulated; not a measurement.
{"formula": "CsAgScCl5", "space_group": "C2/c", "property": "Bader charges", "method": {"name": "r²SCAN+rVV10, with Bader's analysis of the density", "program": "our DFT code", "known_error": "In our tests on over 100 crystals, our DFT code's and VASP's mean charges of an element differed by 0.01 e in the median, and by about 0.3 e at most, in perchlorates, where our DFT code's match a calculation with all the electrons."}, "notes": ["A Bader charge is not an oxidation state: in a salt it's usually smaller, and in an alloy it also counts how the atoms share the space.", "Our own script averages the atoms' charges, and gives any maximum of the density on a bond between two like atoms of a non-metal or metalloid to those atoms.", "The remaining notes are on the crystal's structure and ground state.", "r²SCAN+rVV10 puts Cu's and Ag's filled d levels too high, so such a compound's gap is typically 1 to 2 eV too narrow, and can close."], "values": {"mean_charges_e": {"Cs": 0.88, "Ag": 0.62, "Sc": 2.02, "Cl": -0.7}, "mean_basin_volumes_Å3": {"Cs": 36.6, "Ag": 24.7, "Sc": 9.7, "Cl": 31.6}}, "structure": {"cell": {"a": 8.25, "b": 12.062, "c": 9.549, "beta": 105.05}, "sites": [["Cs", "4e", 0, 0.3453, 0.25], ["Ag", "4e", 0, 0.6707, 0.25], ["Sc", "4a", 0, 0, 0], ["Cl", "4e", 0, 0.0612, 0.25], ["Cl", "8f", 0.0921, 0.1892, 0.5801], ["Cl", "8f", 0.2019, 0.4372, 0.9584]], "relaxed_in": "r²SCAN+rVV10", "starting_structure": "a calculated one from the Alexandria database"}, "ground_state": {"method": "r²SCAN+rVV10", "program": "our DFT code", "energy_above_hull_meV_per_atom": 58, "magnetic_order": "none"}, "run_times": {"this_property": ["Our DFT code, r²SCAN+rVV10 single point with Bader charges (16 atoms, 100 k-points): 20 s on 16 vCPUs (Intel Xeon)."]}}